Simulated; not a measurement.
{"material": "Ba₀.₅Pb₀.₅Sn₀.₅Ti₀.₅O₃/SrZrO₃ on Ba₀.₅Pb₀.₅Sn₀.₅Ti₀.₅O₃(001)", "family": "junctions of perovskite oxides", "design": {"substrate": "Ba0.5Pb0.5Sn0.5Ti0.5O3", "face": "001", "first": "Ba0.5Pb0.5Sn0.5Ti0.5O3", "second": "SrZrO3"}, "junction": "Ba₀.₅Pb₀.₅Sn₀.₅Ti₀.₅O₃/SrZrO₃ on Ba₀.₅Pb₀.₅Sn₀.₅Ti₀.₅O₃(001)", "structure": "perovskite", "substrate": "Ba₀.₅Pb₀.₅Sn₀.₅Ti₀.₅O₃", "face": "(001)", "method": {"program": "dft", "version": "0.2.0 for most permittivities and relaxations of superlattices", "settings": "PAW at 520 eV. Each layer is relaxed in r²SCAN as a strained bulk crystal. Its band edges are those of a dielectric-dependent hybrid, which is PBE0 with its share of exact exchange set once to the inverse of the layer's electronic permittivity in r²SCAN. r²SCAN adds the shifts from a finer k-mesh and from spin–orbit coupling. The potentials at the atoms of an r²SCAN superlattice line up the two layers, whose middles are held while the interfaces relax, and the barriers are the mean of its two interfaces'."}, "check_against_measurements": {"summary": "The barrier for holes was compared with five measured junctions (Schafranek et al., 2011; Treske et al., 2015; Baniecki et al., 2017; Kim et al., 2019; Hoffmann et al., 2026), which are too few for a verdict. Two of the five are photoemission values that their authors think 0.3 and 0.4 eV too small, and two more junctions were left out since laboratories disagree. Its mean error was 0.58 eV in a value, more than the measured values' mean size of 0.34 eV, and 0.43 eV in a change between two junctions, which beats predicting no change (0.73 eV) only through one of the five. Two barriers calculated as 1.1 eV were measured as 0.16 and 0.30 eV, and one calculated as −0.54 eV as 0.15 eV. HSE06, which hadn't been chosen beforehand, did better on the same five, with 0.37 eV in a value and 0.16 eV in a change. The barrier for electrons did worse than predicting no change, with a mean error of 1.2 eV on six junctions, whose values were derived from valence offsets and gaps, or from tunnelling fits that their authors call underestimates (Kim et al., 2017 and 2019; Cho et al., 2021). Alloys and the gaps are unchecked.", "properties": {"barrier for holes": {"bar": "missed, with too few cases, an error in a change of 0.43 eV, against a bar of 0.35 and 0.73 for predicting no change, and an error in a value of 0.58 eV, against a bar of 0.17", "least_change_taken_as_resolved": "0.75 eV"}}, "failed": {"barrier for electrons": "an error in a change of 0.83 eV, against a bar of 0.13 and 0.27 for predicting no change"}}, "warnings": "An alloy is one small ordered cell, the interfaces are undoped, and the atoms don't vibrate. Whether a layer could be grown, or would relax its strain, separate or take another structure, is untested. Each bulk layer keeps a centre of inversion, so a ferroelectric is calculated unpolarised. The superlattice's free planes can polarise. In five junctions with a titanate, barring their moves in the plane changed the r²SCAN line-up by up to 0.05 eV. Relaxed in the DFT code's r²SCAN, eleven alloys' lattice constants lay from 0.1% below to 0.8% above the interpolated ones, so an alloy's strains can be out by that much. Two B cations in equal amounts are in rock-salt order, whose gap may be far from a random alloy's. The layers share an AO plane at one interface and a BO₂ plane at the other, and the barriers are the mean of the two. Those planes leave no charge even where the cations' valences differ, so any electron gas is left out.", "definitions": "The barrier for electrons is the second layer's conduction edge less the first's, and that for holes is the first's valence edge less the second's. Of the four methods, the last is the result, and the only one that the check against measurements speaks of. The substrate only sets the lattice in the plane. Strain is positive under tension, against a lattice that in an alloy is interpolated linearly between calculated ones.", "barriers_from_the_first_layer_into_the_second_eV": {"r²SCAN": {"electrons": 0.939, "holes": 0.174}, "HSE06": {"electrons": 0.823, "holes": 0.405}, "dielectric-dependent hybrid": {"electrons": 1.018, "holes": 0.68}, "that hybrid with spin–orbit coupling": {"electrons": 1.113, "holes": 0.675}}, "calculated_alignment": "straddling (type I)", "layers": [{"material": "Ba₀.₅Pb₀.₅Sn₀.₅Ti₀.₅O₃", "is_an_ordered_model_of_an_alloy": true, "strains_along_the_cell_vectors_in_the_plane_percent": [0.0, 0.0], "principal_strains_in_the_plane_percent": [-0.0, -0.0], "strain_along_the_growth_percent": 0.16, "mean_bonds_A": {"Sn–O": 2.064, "Ti–O": 1.972}, "mean_B_O_B_angles_degrees": {"in the plane": 178.8, "across the plane": 174.9}, "electronic_permittivity_r2scan": 5.54, "share_of_exact_exchange": 0.181, "orbitals_of_the_edges_r2scan": {"valence": {"O 2p": 0.738, "Sn 5p": 0.005, "Pb 6s": 0.252}, "conduction": {"O 2s": 0.037, "O 2p": 0.043, "Sn 5s": 0.012, "Ti 3d": 0.771, "Pb 6p": 0.133}}, "gap_eV": {"r²SCAN": 3.141, "HSE06": 4.048, "dielectric-dependent hybrid": 4.198, "that hybrid with spin–orbit coupling": 4.089}, "structure_before_relaxing_A": {"symbols": ["O", "O", "O", "O", "O", "O", "O", "O", "O", "O", "O", "O", "Sn", "Ti", "Ti", "Sn", "Ba", "Pb", "Ba", "Pb"], "cell": [[5.704, 0.0, 0.0], [0.0, 5.704, 0.0], [0.0, 0.0, 8.066]], "positions": [[1.2834, 1.5686, -0.201667], [4.1354, 1.2834, 0.201667], [1.5686, 4.4206, -0.201667], [4.4206, 4.1354, 0.201667], [0.285176, 0.0, 2.0165], [2.566824, 2.852, 2.0165], [1.2834, 1.5686, 4.234667], [4.1354, 1.2834, 3.831333], [1.5686, 4.4206, 4.234667], [4.4206, 4.1354, 3.831333], [-0.285176, 0.0, 6.0495], [3.137176, 2.852, 6.0495], [0.0, 0.0, 0.0], [2.852, 2.852, 0.0], [0.0, 0.0, 4.033], [2.852, 2.852, 4.033], [2.852, 0.0, 2.0165], [0.0, 2.852, 2.0165], [2.852, 0.0, 6.0495], [0.0, 2.852, 6.0495]]}, "structure_after_relaxing_A": {"symbols": ["O", "O", "O", "O", "O", "O", "O", "O", "O", "O", "O", "O", "Sn", "Ti", "Ti", "Sn", "Ba", "Pb", "Ba", "Pb"], "cell": [[5.704, 0.0, 0.0], [0.0, 5.704, 0.0], [0.025397, -0.025519, 8.078833]], "positions": [[1.484226, 1.434229, 8.075037], [4.256781, 1.470983, 0.032475], [1.472616, 4.207498, 8.046358], [4.245171, 4.244252, 0.003796], [0.034911, -0.091628, 2.063607], [2.773603, 2.874376, 1.975801], [1.404818, 1.380524, 4.035389], [4.335577, 1.391891, 4.006924], [1.39382, 4.28659, 4.071909], [4.324579, 4.297957, 4.043444], [5.694486, 0.066109, 6.015226], [2.955794, 2.804105, 6.103032], [-0.0, 0.0, 0.0], [2.852, 2.852, 0.0], [0.012699, -0.01276, 4.039417], [2.864699, 2.83924, 4.039417], [2.871235, 0.006585, 2.0197], [0.097229, 2.937015, 2.019718], [2.858162, -0.032104, 6.059133], [-0.071832, 2.741466, 6.059115]]}}, {"material": "SrZrO₃", "is_an_ordered_model_of_an_alloy": false, "strains_along_the_cell_vectors_in_the_plane_percent": [-1.86, -1.86], "principal_strains_in_the_plane_percent": [-1.86, -1.86], "strain_along_the_growth_percent": 1.34, "mean_bonds_A": {"Zr–O": 2.088}, "mean_B_O_B_angles_degrees": {"in the plane": 153.4, "across the plane": 158.9}, "electronic_permittivity_r2scan": 4.25, "share_of_exact_exchange": 0.235, "orbitals_of_the_edges_r2scan": {"valence": {"O 2p": 0.977, "Zr 4p": 0.005, "Sr 5s": 0.009}, "conduction": {"O 2p": 0.026, "Zr 4d": 0.973}}, "gap_eV": {"r²SCAN": 4.254, "HSE06": 5.276, "dielectric-dependent hybrid": 5.897, "that hybrid with spin–orbit coupling": 5.877}, "structure_before_relaxing_A": {"symbols": ["O", "O", "O", "O", "O", "O", "O", "O", "O", "O", "O", "O", "Zr", "Zr", "Zr", "Zr", "Sr", "Sr", "Sr", "Sr"], "cell": [[5.704, 0.0, 0.0], [0.0, 5.704, 0.0], [0.0, 0.0, 8.313032]], "positions": [[1.2834, 1.5686, -0.207811], [4.1354, 1.2834, 0.207811], [1.5686, 4.4206, -0.207811], [4.4206, 4.1354, 0.207811], [0.28522, 0.0, 2.078258], [2.56678, 2.852, 2.078258], [1.2834, 1.5686, 4.364327], [4.1354, 1.2834, 3.948705], [1.5686, 4.4206, 4.364327], [4.4206, 4.1354, 3.948705], [-0.28522, 0.0, 6.234774], [3.13722, 2.852, 6.234774], [0.0, 0.0, 0.0], [2.852, 2.852, 0.0], [0.0, 0.0, 4.156516], [2.852, 2.852, 4.156516], [2.852, 0.0, 2.078258], [0.0, 2.852, 2.078258], [2.852, 0.0, 6.234774], [0.0, 2.852, 6.234774]]}, "structure_after_relaxing_A": {"symbols": ["O", "O", "O", "O", "O", "O", "O", "O", "O", "O", "O", "O", "Zr", "Zr", "Zr", "Zr", "Sr", "Sr", "Sr", "Sr"], "cell": [[5.704, 0.0, 0.0], [0.0, 5.704, 0.0], [0.0, 0.0, 8.330117]], "positions": [[1.159817, 1.692402, 8.038213], [4.011817, 1.159598, 0.291904], [1.692183, 4.544402, 8.038213], [4.544183, 4.011598, 0.291904], [0.376274, 0.092357, 2.082529], [2.475726, 2.944357, 2.082529], [1.159817, 1.692402, 4.456962], [4.011817, 1.159598, 3.873155], [1.692183, 4.544402, 4.456962], [4.544183, 4.011598, 3.873155], [5.327726, -0.092357, 6.247588], [3.228274, 2.759643, 6.247588], [0.0, -0.0, -0.0], [2.852, 2.852, -0.0], [0.0, -0.0, 4.165059], [2.852, 2.852, 4.165059], [2.876707, -0.167576, 2.082529], [-0.024707, 2.684424, 2.082529], [2.827293, 0.167576, 6.247588], [0.024707, 3.019576, 6.247588]]}}], "superlattice": {"thicknesses_A": {"Ba₀.₅Pb₀.₅Sn₀.₅Ti₀.₅O₃": 22.2, "SrZrO₃": 27.1}, "atoms_held": [1, 3, 6, 8, 11, 14, 17, 20, 23, 26, 29, 31, 34, 36, 39, 42, 45, 48, 51, 53, 56, 59, 63, 66, 70, 73, 76, 79, 82, 85, 89, 92, 95, 98, 102, 105, 108, 111, 115, 118], "structure_before_relaxing_A": {"symbols": ["O", "O", "O", "O", "O", "O", "O", "O", "O", "O", "O", "O", "O", "O", "O", "O", "O", "O", "O", "O", "O", "O", "O", "O", "O", "O", "O", "O", "O", "O", "O", "O", "O", "Sn", "Sn", "Sn", "Ti", "Ti", "Ti", "Ti", "Ti", "Sn", "Sn", "Sn", "Ba", "Ba", "Ba", "Pb", "Pb", "Pb", "Ba", "Ba", "Pb", "Pb", "Pb", "O", "O", "O", "O", "O", "O", "O", "O", "O", "O", "O", "O", "O", "O", "O", "O", "O", "O", "O", "O", "O", "O", "O", "O", "O", "O", "O", "O", "O", "O", "O", "O", "O", "O", "O", "O", "O", "O", "O", "Zr", "Zr", "Zr", "Zr", "Zr", "Zr", "Zr", "Zr", "Zr", "Zr", "Zr", "Zr", "Zr", "Sr", "Sr", "Sr", "Sr", "Sr", "Sr", "Sr", "Sr", "Sr", "Sr", "Sr", "Sr", "Sr"], "cell": [[5.704, 0.0, 0.0], [0.0, 5.704, 0.0], [0.069842, -0.070177, 49.289671]], "positions": [[1.528671, 1.389571, 49.285875], [1.484226, 1.434229, 8.075037], [1.509623, 1.40871, 16.15387], [4.282178, 1.445464, 8.111308], [4.307575, 1.419945, 16.190141], [1.517061, 4.16284, 49.257196], [1.472616, 4.207498, 8.046358], [1.498013, 4.181979, 16.125191], [4.270568, 4.218733, 8.082629], [4.295965, 4.193214, 16.161462], [0.034911, 5.612372, 2.063607], [0.060308, 5.586853, 10.14244], [0.085705, 5.561334, 18.221273], [2.773603, 2.874376, 1.975801], [2.799, 2.848857, 10.054634], [2.824397, 2.823338, 18.133467], [1.404818, 1.380524, 4.035389], [1.430215, 1.355005, 12.114222], [1.455612, 1.329486, 20.193055], [4.335577, 1.391891, 4.006924], [4.360974, 1.366372, 12.085757], [4.386371, 1.340853, 20.16459], [1.39382, 4.28659, 4.071909], [1.419217, 4.261071, 12.150742], [1.444614, 4.235552, 20.229575], [4.324579, 4.297957, 4.043444], [4.349976, 4.272438, 12.122277], [4.375373, 4.246919, 20.20111], [5.694486, 0.066109, 6.015226], [5.719883, 0.04059, 14.094059], [2.955794, 2.804105, 6.103032], [2.981191, 2.778586, 14.181865], [3.006588, 2.753067, 22.260698], [-0.0, 0.0, -0.0], [0.025397, 5.678481, 8.078833], [0.050794, 5.652962, 16.157666], [2.877397, 2.826481, 8.078833], [2.902794, 2.800962, 16.157666], [0.012699, 5.69124, 4.039417], [0.038096, 5.665721, 12.11825], [0.063493, 5.640202, 20.197083], [2.864699, 2.83924, 4.039417], [2.890096, 2.813721, 12.11825], [2.915493, 2.788202, 20.197083], [2.871235, 0.006585, 2.0197], [2.896632, 5.685066, 10.098533], [2.922029, 5.659547, 18.177366], [0.097229, 2.937015, 2.019718], [0.122626, 2.911496, 10.098551], [0.148023, 2.885977, 18.177384], [2.858162, 5.671896, 6.059133], [2.883559, 5.646377, 14.137966], [5.632168, 2.741466, 6.059115], [5.657565, 2.715947, 14.137948], [5.682962, 2.690428, 22.216781], [1.229659, 1.622225, 24.007416], [1.229659, 1.622225, 32.337533], [1.229659, 1.622225, 40.66765], [4.081659, 1.089421, 24.591224], [4.081659, 1.089421, 32.921341], [4.081659, 1.089421, 41.251458], [4.011817, 1.159598, 0.291904], [1.762025, 4.474225, 24.007416], [1.762025, 4.474225, 32.337533], [1.762025, 4.474225, 40.66765], [4.614025, 3.941421, 24.591224], [4.614025, 3.941421, 32.921341], [4.614025, 3.941421, 41.251458], [4.544183, 4.011598, 0.291904], [0.446116, 0.02218, 26.381849], [0.446116, 0.02218, 34.711966], [0.446116, 0.02218, 43.042083], [2.545568, 2.87418, 26.381849], [2.545568, 2.87418, 34.711966], [2.545568, 2.87418, 43.042083], [1.229659, 1.622225, 28.756282], [1.229659, 1.622225, 37.086399], [1.229659, 1.622225, 45.416516], [4.081659, 1.089421, 28.172475], [4.081659, 1.089421, 36.502592], [4.081659, 1.089421, 44.832709], [1.762025, 4.474225, 28.756282], [1.762025, 4.474225, 37.086399], [1.762025, 4.474225, 45.416516], [4.614025, 3.941421, 28.172475], [4.614025, 3.941421, 36.502592], [4.614025, 3.941421, 44.832709], [5.397568, 5.541466, 22.216791], [5.397568, 5.541466, 30.546908], [5.397568, 5.541466, 38.877025], [5.397568, 5.541466, 47.207142], [3.298116, 2.689466, 30.546908], [3.298116, 2.689466, 38.877025], [3.298116, 2.689466, 47.207142], [0.069842, 5.633823, 24.29932], [0.069842, 5.633823, 32.629437], [0.069842, 5.633823, 40.959554], [2.921842, 2.781823, 24.29932], [2.921842, 2.781823, 32.629437], [2.921842, 2.781823, 40.959554], [2.852, 2.852, -0.0], [0.069842, 5.633823, 28.464379], [0.069842, 5.633823, 36.794496], [0.069842, 5.633823, 45.124613], [2.921842, 2.781823, 28.464379], [2.921842, 2.781823, 36.794496], [2.921842, 2.781823, 45.124613], [2.946549, 5.466247, 26.381849], [2.946549, 5.466247, 34.711966], [2.946549, 5.466247, 43.042083], [0.045135, 2.614247, 26.381849], [5.749135, 2.614247, 34.711966], [5.749135, 2.614247, 43.042083], [2.897135, 0.097399, 22.216791], [2.897135, 0.097399, 30.546908], [2.897135, 0.097399, 38.877025], [2.897135, 0.097399, 47.207142], [0.094549, 2.949399, 30.546908], [0.094549, 2.949399, 38.877025], [0.094549, 2.949399, 47.207142]]}, "structure_after_relaxing_A": {"symbols": ["O", "O", "O", "O", "O", "O", "O", "O", "O", "O", "O", "O", "O", "O", "O", "O", "O", "O", "O", "O", "O", "O", "O", "O", "O", "O", "O", "O", "O", "O", "O", "O", "O", "Sn", "Sn", "Sn", "Ti", "Ti", "Ti", "Ti", "Ti", "Sn", "Sn", "Sn", "Ba", "Ba", "Ba", "Pb", "Pb", "Pb", "Ba", "Ba", "Pb", "Pb", "Pb", "O", "O", "O", "O", "O", "O", "O", "O", "O", "O", "O", "O", "O", "O", "O", "O", "O", "O", "O", "O", "O", "O", "O", "O", "O", "O", "O", "O", "O", "O", "O", "O", "O", "O", "O", "O", "O", "O", "O", "Zr", "Zr", "Zr", "Zr", "Zr", "Zr", "Zr", "Zr", "Zr", "Zr", "Zr", "Zr", "Zr", "Sr", "Sr", "Sr", "Sr", "Sr", "Sr", "Sr", "Sr", "Sr", "Sr", "Sr", "Sr", "Sr"], "cell": [[5.704, 0.0, 0.0], [0.0, 5.704, 0.0], [0.069842, -0.070177, 49.289671]], "positions": [[1.334078, 1.491662, 48.980271], [1.484226, 1.434229, 8.075037], [1.540099, 1.401508, 16.129555], [4.282178, 1.445464, 8.111308], [4.364995, 1.454574, 16.219533], [1.687865, 4.396911, 49.027467], [1.472616, 4.207498, 8.046358], [1.526927, 4.201225, 16.10116], [4.270568, 4.218733, 8.082629], [4.29213, 4.209474, 16.157036], [0.130551, 5.572294, 2.06621], [0.060308, 5.586853, 10.14244], [0.118874, 5.760751, 18.220759], [2.719954, 2.808969, 2.032681], [2.799, 2.848857, 10.054634], [2.915887, 2.828286, 18.134128], [1.430968, 1.295813, 4.119499], [1.430215, 1.355005, 12.114222], [1.491751, 1.341221, 20.348537], [4.319925, 1.315963, 4.019899], [4.360974, 1.366372, 12.085757], [4.427226, 1.451403, 20.068864], [1.361994, 4.20999, 4.121577], [1.419217, 4.261071, 12.150742], [1.453648, 4.315589, 20.323922], [4.339425, 4.217882, 3.973495], [4.349976, 4.272438, 12.122277], [4.300618, 4.367668, 20.16335], [5.672693, -0.157097, 6.020893], [5.719883, 0.04059, 14.094059], [2.935534, 2.822853, 6.112631], [2.981191, 2.778586, 14.181865], [3.131285, 2.752526, 22.223506], [0.004089, 0.004537, -0.075977], [0.025397, 5.678481, 8.078833], [0.047941, 5.625104, 16.159416], [2.877397, 2.826481, 8.078833], [2.837302, 2.82319, 16.152252], [0.035268, 5.756268, 4.037923], [0.038096, 5.665721, 12.11825], [0.033596, 5.584535, 20.232112], [2.852436, 2.809734, 4.064831], [2.890096, 2.813721, 12.11825], [2.887214, 2.822814, 20.200667], [2.874888, -0.031009, 2.03589], [2.896632, 5.685066, 10.098533], [2.881604, 5.657546, 18.18278], [-0.01589, 3.075139, 2.136149], [0.122626, 2.911496, 10.098551], [-0.143361, 2.58227, 18.144403], [2.874687, 5.686143, 6.079874], [2.883559, 5.646377, 14.137966], [5.69506, 3.029559, 6.067491], [5.657565, 2.715947, 14.137948], [5.738526, 2.584339, 22.122264], [1.153805, 1.686599, 24.125353], [1.229659, 1.622225, 32.337533], [1.232778, 1.618201, 40.65261], [4.061992, 1.09981, 24.510848], [4.081659, 1.089421, 32.921341], [4.082951, 1.085493, 41.236681], [4.089656, 1.183417, 0.018237], [1.825571, 4.571062, 24.088876], [1.762025, 4.474225, 32.337533], [1.762817, 4.470524, 40.661467], [4.578395, 3.973998, 24.604022], [4.614025, 3.941421, 32.921341], [4.61647, 3.938341, 41.242383], [4.529594, 4.055944, 0.139467], [0.408937, 0.022269, 26.37654], [0.446116, 0.02218, 34.711966], [0.444675, 0.029243, 43.022898], [2.54939, 2.867693, 26.386304], [2.545568, 2.87418, 34.711966], [2.550906, 2.856485, 43.016897], [1.222654, 1.622228, 28.753031], [1.229659, 1.622225, 37.086399], [1.217036, 1.635096, 45.380058], [4.073188, 1.090415, 28.176388], [4.081659, 1.089421, 36.502592], [4.077881, 1.071871, 44.846333], [1.755553, 4.477456, 28.751224], [1.762025, 4.474225, 37.086399], [1.799496, 4.495606, 45.325824], [4.610299, 3.93909, 28.183383], [4.614025, 3.941421, 36.502592], [4.628789, 3.925524, 44.814045], [5.53839, 5.781008, 22.165441], [5.394084, 5.543186, 30.54768], [5.397568, 5.541466, 38.877025], [5.471192, 5.509251, 47.165941], [3.292829, 2.690197, 30.547955], [3.298116, 2.689466, 38.877025], [3.247192, 2.752887, 47.160384], [0.077342, 5.592425, 24.308222], [0.069842, 5.633823, 32.629437], [0.071042, 5.632168, 40.949135], [2.88369, 2.781175, 24.314515], [2.921842, 2.781823, 32.629437], [2.925378, 2.778288, 40.945498], [2.874955, 2.83758, -0.076027], [0.059391, 5.63411, 28.467596], [0.069842, 5.633823, 36.794496], [0.0851, 5.616944, 45.097066], [2.915971, 2.785709, 28.468563], [2.921842, 2.781823, 36.794496], [2.91743, 2.770977, 45.082482], [2.940792, 5.48022, 26.360514], [2.946549, 5.466247, 34.711966], [2.949567, 5.460017, 43.02893], [0.029328, 2.605706, 26.37667], [5.749135, 2.614247, 34.711966], [5.75608, 2.607185, 43.024797], [2.919763, -0.017612, 22.152058], [2.892104, 0.098535, 30.543958], [2.897135, 0.097399, 38.877025], [2.915298, 0.046512, 47.172384], [0.090044, 2.948646, 30.546244], [0.094549, 2.949399, 38.877025], [0.079135, 2.897305, 47.210258]]}}, "run_times": ["r²SCAN relaxation of a strained layer in the DFT code, 4 runs (20 atoms): 30 to 158 s each on 16 vCPUs (AMD EPYC, Intel Xeon).", "r²SCAN bands and permittivity of a strained layer in the DFT code, 2 runs (20 atoms): 108 to 139 s each on 16 vCPUs (AMD EPYC, Intel Xeon).", "r²SCAN, HSE06, dielectric-dependent hybrid and spin–orbit levels of a strained layer in the DFT code, 2 runs (20 atoms): 185 to 207 s each on 16 vCPUs (AMD EPYC, Intel Xeon).", "r²SCAN relaxation of the superlattice (120 atoms): 296 s on 16 vCPUs (AMD EPYC)."]}